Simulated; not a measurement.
{"what": "Modifying a surface, as before an etch: added HCl, on diamond(111), with one H on each top C atom", "coverage": "1 HCl molecule in the cell, which is 1.1 per nm², or 1/16 for each (1×1) cell of the unreconstructed face", "series": "The coverage changes, through 1, 2, 3, 4 and 6 in the cell.", "method": "Plane-wave PAW DFT in our DFT code, with a smooth cutoff centred on 570 eV, a Γ-centred 3×3 mesh, a dipole correction, and Gaussian smearing of 0.02 eV, extrapolated to zero. Slabs and gases were relaxed in r²SCAN+rVV10. RPBE, rev-vdW-DF2 and HSE06 are single points on the r²SCAN+rVV10 structures and lattice, and of those only rev-vdW-DF2 has dispersion. The cell keeps the untreated lattice, so a modified layer can be strained. Energies have no zero-point, thermal or spin–orbit terms, and none is a barrier. Each slab's energy had a search for lower electronic states, spin-polarised ones included (a lighter one in HSE06). Each gas is the lowest of a few shapes, in each functional's own lowest spin, which needn't be the measured ground state.", "starting_surface": "C₉₆H₃₂, over 87.7 Å². The slab was cut from the bulk crystal, with 3 bilayers and an H-capped back. The lowest bilayer and its H are held.", "search": "Basin hopping with short anneals, on the learned potentials PET-MAD-XS and PET-MAD-S (1.6), which have no spin, tried 3,979 structures, with the added atoms on the surface, in its bonds and beneath it. The lowest structures at a neighbouring coverage (after a further search) and with other added elements were also tried here, first on a learned potential. The surface's own atoms could move, but none was added or lost. A structure didn't count if a molecule had come off (but for a hydride that hydrogen bonds hold), if two like added atoms had bonded, if one lay among the held atoms, or if it stood over 6 Å above the starting top. DFT calculated 6 of them and relaxed 5, with PET-MAD-S choosing the optimiser's steps. The lowest in this cell needn't be the real surface's form, nor one that it can reach.", "known_errors": "This kind's check against measurements passed for structures, and missed for energies and levels. In r²SCAN+rVV10, 25 bond lengths of adatoms on metals, Si and Ge were off by a mean 1.3% (0.03 Å), and the commonest site was right in all 30 layers, though for I on Ni(100) the lowest structure was a rebuilt one, and not the measured overlayer. It overbound H, O, Cl and I on metals by a mean 12% of the bond to the free atom (0.41 eV in 14 cases, against a mark of 8%), and by 28% in the four with a halogen. On those 14, rev-vdW-DF2 erred by 12% and RPBE by 5%. They take the lowest calculated coverage, which can be below the measured one. In r²SCAN+rVV10, eight changes of a work function, ionisation energy or electron affinity were off by a mean 38% (0.51 eV, against a mark of 25%), and 11 of 12 measured signs were right. The largest error was 87% (2.6 eV), for O on diamond, where the search found a rebuilt layer that the real surface needn't have. No binding energy was checked on a semiconductor. Against nine measured enthalpies of reactions among main-group gases, the bare electronic energies were off by a mean 2% (0.16 eV) in r²SCAN+rVV10, 8% in RPBE, 5% in rev-vdW-DF2 and 2% in HSE06. Against four of tungsten's fluorides, which also lack spin–orbit coupling, r²SCAN+rVV10 overbound by a mean 7% (0.9 eV). Removal energies haven't been checked against measurements, and aren't etch rates. They can jump by several eV between coverages, with how well the hole heals. Of about 1,600 whose remaining atoms another calculation also reached, a fifth were over 10% lower with the rest in its lowest known form. RPBE's removal energies can be far below the others'. In one test each on Si, TiN and HfO₂, relaxing the slabs in RPBE at its own volume raised them by 1, 5 and 19% (up to 0.65 eV), which closed under a fifth of that difference. A second search, twice as hard and from another seed, ended over 0.05 eV a cell above or below the first in 3 of 78 plain overlayers, and in 33 of 76 rebuilt layers. Those 33 differed by a median 3% of the mean reaction energy (0.04 eV), and four by over 10%. On the same structures and one k-point, VASP differed from our DFT code by a mean 0.7% in both 173 reaction energies (0.01 eV) and 100 removal energies (0.03 eV). Lower structures can still have been missed. A rebuilt layer's shift of levels depends on the structure that its search ended in, which all the methods share. In 76 such layers a second search moved it by a mean 22% (0.24 eV) in r²SCAN+rVV10, and by up to 2 eV, with a change of sign. It moved 78 plain overlayers' shifts by a mean 4%, and seven of those by 0.05 to 0.5 eV.", "lowest_structure_in_r²SCAN+rVV10": "Back bonds broken in the cell: 1. Added atoms that lie beneath a neighbour: 0. Still whole: 0 of the 1 HCl. A whole HCl that only dispersion holds didn't count, and would probably be lower.", "reaction_energies_eV (negative is downhill)": [{"reaction": "HCl(g) → HCl(surface, split or whole)", "mean_from_the_starting_surface": {"r²SCAN+rVV10": 2.74, "RPBE": 3.3, "rev-vdW-DF2": 2.74, "HSE06": 3.17}, "methods_on_its_sign": "they agree"}], "taking_off_an_atom": {"about": "The energy to take one atom of the surface into the gas, alone or with ligands from within 5 Å. PET-MAD-S ranked up to 12 unlike atoms that have enough within that reach, mostly with only their own and the nearest others, and DFT relaxed what the easiest of those left behind. That had no further search, so each value is an upper bound on its reaction's energy in this cell. A lone atom was taken from a modified site. Bonds and moves are net changes, since a like atom can drop into the hole. Only these products were tried.", "from_this_surface": [{"leaves_as": "CCl(g)", "its_unpaired_electrons_in_r²SCAN+rVV10": 1, "energy_eV": {"r²SCAN+rVV10": 9.5, "RPBE": 8.42, "rev-vdW-DF2": 9.57, "HSE06": 9.51}, "methods_on_the_sign": "they agree", "bonds_cut": {"C–C": 3, "C–H": 1, "C–Cl": 1}, "net_bonds_gained_by_the_rest": {"C–H": 1}, "its_ligands": "It had none of its 1 ligand, and took 1 from other atoms.", "atoms_tried": 7, "largest_move_of_the_rest_Å": 1.43, "with_the_rest_in_its_lowest_known_form": {"about": "Another calculation reached a lower structure of the remaining atoms, by taking CF off the surface with added HF (1 in the cell). Getting there from this one may take several hops, which weren't calculated.", "energy_eV": {"r²SCAN+rVV10": 8.6, "RPBE": 7.74, "rev-vdW-DF2": 8.85, "HSE06": 8.71}}}], "from_the_starting_surface": [{"leaves_as": "CH(g)", "its_unpaired_electrons_in_r²SCAN+rVV10": 1, "energy_eV": {"r²SCAN+rVV10": 11.48, "RPBE": 10.68, "rev-vdW-DF2": 11.51, "HSE06": 11.79}, "methods_on_the_sign": "they agree", "bonds_cut": {"C–C": 3}, "its_ligands": "It had 1 of its 1 ligand already.", "atoms_tried": 2, "largest_move_of_the_rest_Å": 0.11}]}, "the_modified_layer": {"about": "All in r²SCAN+rVV10, as means over each group. For the surface's own atoms, two numbers are the values before and after the modification. Bonds are judged by distance. A back bond joins two of the starting surface's atoms, other than H and terminal groups, and counts as broken once it's 25% longer or another atom has gone into it. ICOHP (more negative for a stronger covalent bond, and not a bond energy) and the bond order ICOBI come from our DFT code's own, still provisional projection, and compare only between bonds of the same elements. Bader's charges are left out where their basins are in doubt. Löwdin's depend on the projection, and show only trends.", "added_atoms": [{"atoms": "1 Cl, bonded to 1 C", "height_over_those_Å": 1.88, "Bader_charge_e": -0.35, "Löwdin_charge_e": -0.15, "Cl–C": {"length_Å": 1.883, "ICOHP_eV": -6.42, "ICOBI": 0.85}}, {"atoms": "1 H, bonded to 1 C", "height_over_those_Å": 1.04, "Bader_charge_e": 0.01, "Löwdin_charge_e": 0.18, "H–C": {"length_Å": 1.045, "ICOHP_eV": -10.28, "ICOBI": 0.85}}], "lowest_and_highest_added_atom_over_the_starting_top_Å": [-2.21, 0.79], "mean_distance_to_the_nearest_like_added_atom_Å": {"H": 10.06, "Cl": 10.06}, "the_surface's_atoms": [{"atoms": "1 C, bonded to 1 Cl of the added atoms", "rise_Å": 0.01, "Bader_charge_e": [0.02, 0.08], "change_of_Löwdin_charge_e": 0.21, "back_bonds_an_atom": {"before": 3.0, "kept": 3.0}, "kept_back_bonds": {"to": "C", "length_Å": [1.532, 1.527], "ICOHP_eV": [-10.78, -11.09], "ICOBI": [0.967, 0.972]}}, {"atoms": "1 C, bonded to 1 H of the added atoms", "rise_Å": -0.11, "Bader_charge_e": [0.0, 0.01], "change_of_Löwdin_charge_e": -0.14, "back_bonds_an_atom": {"before": 4.0, "kept": 3.0, "broken": 1.0}, "kept_back_bonds": {"to": "C", "length_Å": [1.54, 1.512], "ICOHP_eV": [-10.67, -11.12], "ICOBI": [0.948, 0.959]}}], "broken_back_bonds_in_the_cell": 1}, "levels_eV": {"about": "The edges are the highest filled and lowest empty levels on the mesh, from the vacuum over the top face. The whole slab's are often states of its untreated back, so the upper half's take only levels with a third or more of their weight above about the starting slab's middle, and can jump by 1 eV or more as a level crosses that share. They are a thin slab's, which may be surface states, and aren't the bulk's ionisation energy or electron affinity.", "edges": {"r²SCAN+rVV10": {"before": {"whole_slab": [-3.81, -0.7], "upper_half": [-3.81, -0.7]}, "after": {"whole_slab": [-4.22, -1.0], "upper_half": [-4.22, -0.85]}}, "HSE06": {"before": {"whole_slab": [-4.24, -0.72], "upper_half": [-4.24, -0.72]}, "after": {"whole_slab": [-4.67, -1.04], "upper_half": [-4.67, -0.76]}}}, "rise_of_the_vacuum_level_over_the_held_atoms'_potential": {"r²SCAN+rVV10": 0.37, "RPBE": 0.36, "rev-vdW-DF2": 0.33, "HSE06": 0.38}}, "other_structures": {"others_that_r²SCAN+rVV10_relaxed_to_within_0.01_to_0.2_eV_a_cell": 3}, "structure": {"about": "Relaxed in r²SCAN+rVV10, in Cartesian Å, and without its 32 deepest atoms.", "cell": [[10.062, 0.0, 0.0], [-5.031, 8.714, 0.0], [0.0, 0.0, 26.0]], "added": ["Cl 3.77 5.05 9.60", "H 3.77 7.99 6.60"], "others": ["H 3.77 7.98 9.37", "H 2.03 7.00 8.92", "H 5.52 7.00 8.92", "H 8.80 1.28 8.92", "H 1.28 0.74 8.82", "H 6.26 0.74 8.82", "H -1.26 5.09 8.80", "H 5.05 2.89 8.80", "H 2.50 2.89 8.80", "H 3.77 0.72 8.80", "H 1.23 5.05 8.80", "H 6.32 5.05 8.80", "H 7.52 2.93 8.80", "H 0.02 2.93 8.80", "H -2.48 7.27 8.80", "H -0.03 7.27 8.80", "C 3.77 7.99 8.28", "C 2.43 7.22 7.93", "C 5.12 7.22 7.93", "C 8.80 0.82 7.92", "C 6.28 0.73 7.72", "C 1.26 0.73 7.72", "C 3.77 5.08 7.72", "C 2.51 2.90 7.70", "C 5.04 2.90 7.70", "C 1.25 5.07 7.70", "C 6.30 5.07 7.70", "C -1.26 5.08 7.70", "C 7.54 2.91 7.70", "C 0.01 2.91 7.70", "C 3.77 0.73 7.70", "C -0.01 7.27 7.70", "C -2.51 7.27 7.70", "C 2.52 5.82 7.26", "C 5.03 5.82 7.26", "C 7.55 1.44 7.25", "C 0.00 1.44 7.25", "C 1.27 7.99 7.24", "C -3.79 7.99 7.24", "C 3.77 3.62 7.23", "C -1.26 3.63 7.21", "C 5.03 1.45 7.21", "C 2.52 1.45 7.21", "C 0.00 5.81 7.21", "C -2.51 5.81 7.21", "C 6.29 3.63 7.20", "C 1.26 3.63 7.20", "C -1.26 7.99 7.20", "C 2.52 5.82 5.68", "C 5.02 5.82 5.68", "C 7.56 1.44 5.68", "C -0.01 1.44 5.68", "C 1.27 7.99 5.68", "C -3.79 7.99 5.68", "C 3.77 3.64 5.67", "C 5.03 1.45 5.67", "C 2.51 1.45 5.67", "C -1.26 3.63 5.67", "C 0.00 5.81 5.67", "C -2.52 5.81 5.67", "C 1.26 3.63 5.67", "C 6.29 3.63 5.67", "C -1.26 7.99 5.66", "C 3.77 7.99 5.55", "C 6.29 6.54 5.17", "C 1.26 6.54 5.17", "C 5.03 4.36 5.16", "C 8.80 2.17 5.16", "C 2.52 4.36 5.16", "C 6.29 2.18 5.16", "C 1.25 2.18 5.16", "C 0.00 8.71 5.16", "C -2.52 8.71 5.16", "C 3.77 2.18 5.16", "C 7.55 4.36 5.15", "C 0.00 4.36 5.15", "C -1.26 6.54 5.15", "C 3.77 6.53 5.14", "C 7.55 0.00 5.14", "C 0.00 0.00 5.14", "C -1.26 6.54 3.61", "C 2.52 0.00 3.61", "C 1.26 2.18 3.61", "C 0.00 4.36 3.61", "C 1.26 6.54 3.61", "C 5.03 0.00 3.61", "C 3.77 2.18 3.61", "C 2.52 4.36 3.61", "C 3.77 6.54 3.61", "C 7.55 0.00 3.61", "C 6.29 2.18 3.61", "C 5.03 4.36 3.61", "C 6.29 6.54 3.61", "C 0.00 0.00 3.61", "C -1.26 2.18 3.61", "C -2.52 4.36 3.61"]}, "run_times": ["r²SCAN+rVV10 relaxation of the starting surface in our DFT code, with other functionals' single points (128 atoms): 671 s on 16 vCPUs (AMD EPYC 9755).", "r²SCAN+rVV10 relaxations of a gas in our DFT code, with other functionals' single points, 3 runs (2 atoms): 291 to 1,543 s each on 8 vCPUs (AMD EPYC, Intel Xeon).", "relaxations with the treatment undone, on the learned potential PET-MAD-S (1.6): 45 s on 16 vCPUs (AMD EPYC 9755).", "r²SCAN+rVV10 relaxations of the surfaces that products leave behind, in our DFT code, with other functionals' single points, 3 runs (126 to 128 atoms): 1,601 to 3,069 s each on 16 vCPUs (AMD EPYC, Intel Xeon 6975P-C).", "HSE06 single points in our DFT code, from r²SCAN+rVV10's states, 3 runs (128 to 130 atoms): 34 to 67 s each on one H100.", "a look for atoms to remove, on the learned potential PET-MAD-S (1.6): 130 s on 16 vCPUs (AMD EPYC 9755).", "basin hopping on the learned potentials PET-MAD-XS and PET-MAD-S (1.6), 4 runs (130 atoms): 1,176 to 1,897 s each on 16 vCPUs (AMD EPYC, Intel Xeon).", "r²SCAN+rVV10 relaxations of a coverage's candidates in our DFT code, with other functionals' single points (130 atoms): 1,010 s on 16 vCPUs (AMD EPYC 9755).", "relaxations with a learned potential, and not DFT, 2 runs (130 atoms): 1 to 2 s each on one shared H100."]}